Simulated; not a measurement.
{"fragment": "CH3CH2CH2CH", "formula": "C4H8", "face": "tetragonal WSi₂(112)", "about": "Part of a network of reactions for the thermal atomic layer deposition of WSi2 on itself. The slab was cut from the crystal at rev-vdW-DF2's lattice (a = 3.226, c = 7.858 Å), and is 8.4 Å thick, with its lowest 57% of atoms held and Si outermost. In rev-vdW-DF2 it had the lowest surface energy of 19 endings of 9 low-index faces that aren't polar, each in its smallest cell, at chemical potentials midway between those of the film's equilibria with its two neighbouring solids. In rev-vdW-DF2's tests of this slab with Cl, CO and an adatom, a finer k-mesh than the energies' moved an energy of adsorption by up to 0.005 eV (0.3%), a wider cell (where the site was the same) by 0.04 eV (2.4%), and more held layers by 0.09 eV (5.5%), where the percentages are of those energies' mean size. Its outer atoms shift off their symmetric places, in patterns that lie within 0.02 eV a cell of one another. The film is taken to be this form of the crystal, though it may grow in another, or be amorphous.", "method": "Plane-wave PAW DFT. rev-vdW-DF2 made the structures and vibrations, from starts that learned potentials proposed, and r²SCAN+rVV10, optB88-vdW and RPBE are single points on those structures. optB88-vdW is close kin to rev-vdW-DF2, so their agreement shows little, and RPBE has no dispersion, so it binds large fragments too weakly. A star marks what is adsorbed. Each fragment is alone in its cell on a clean face, where a film that grows is crowded and rough. Energies are electronic, with no zero-point energy unless they say so. The slab is W24Si60, with its lowest 48 atoms held, in a cell of 1.24 nm² by 27.5 Å, with a dipole correction. Its k-mesh is 2×2 shifted for structures and 3×3 for energies, which are extrapolated from a Gaussian smearing of 0.2 eV. Each energy had a search for lower electronic states. rev-vdW-DF2's also tested for a magnet, and the other methods have spin only where it found one. Free molecules and solids were relaxed in rev-vdW-DF2 too, in cells and meshes of their own, and each method has one cutoff for them and the slab. Atoms count as bonded within 1.22 times the sum of their covalent radii plus 0.1 Å, and hollows of different stacking aren't told apart. Wavenumbers are with the slab held still, so by the reduced mass the stretch of a bond to one of its atoms is too low, by up to about half where that atom is much the lighter.", "search": "The learned potential PET-MAD relaxed 112 starts, which were made by docking it at random sites. It then tried 64 changes to the lowest. Another learned potential relaxed 144 more starts. DFT relaxed 5 of the proposed structures.", "known_errors": ["Against 9 binding energies of H, O and small molecules on Ru, Rh and Ir, derived from measurements, the mean absolute error was 0.33 eV (29% of the mean size) in rev-vdW-DF2, 0.49 (43%) in r²SCAN+rVV10, 0.33 (29%) in optB88-vdW and 0.29 (25%) in RPBE. In rev-vdW-DF2, all of them were too strong. RPBE's error is mostly that of NH₃ and two alkanes, which it binds too weakly or not at all. In rev-vdW-DF2, 7 differences between them of over 0.2 eV (0.61 on average) were 25% off, and 100% had the right sign. So rev-vdW-DF2 missed our pass mark (0.2 eV and 25%, with differences under 50% off and 85% right in sign). Trends between faces are barely tested. No measured case had a halogen, a precursor or a large ligand, or was on Mo or a compound.", "A random 75 early fragments were searched again, about three times as hard and from another seed. In rev-vdW-DF2 that found a state over 0.1 eV lower (3% of a mean formation energy) in 6 of them, by at most 0.8 eV. The larger ones among them had had about 50 to 65 starts on PET-MAD, where later ones have 112."], "first_starts_that_became_something_else_on_PET-MAD": {"CH3CH2CHCH2*": 5}, "formation_energy_eV": {"reaction": "4 CH4(g) → CH3CH2CH2CH* + 4 H2(g)", "rev-vdW-DF2": 2.24, "r²SCAN+rVV10": 2.48, "optB88-vdW": 2.2, "RPBE": 3.4, "range": "1.20 eV, 47% of their mean size (0.28 eV without RPBE)", "signs": "agree"}, "in_rev-vdW-DF2": {"bonded": "C to 2 Si", "bonds_to_the_slab_Å": {"C1–Si(s)": [1.91, 1.97]}, "own_bonds_Å": {"C1–C3": 1.51, "C3–C6": 1.53, "C6–C9": 1.53}, "bader_charge_e": -1.15, "bader_charges_e": {"C1": -1.22, "C3": 0.04, "C6": 0.06, "C9": 0.03}, "work_function_eV": {"clean": 4.63, "with_it": 4.3}, "largest_move_of_a_slab_atom_Å": 0.51, "wavenumbers_cm-1": "46 60 96 141 201 229 252 387 505 577 722 824 850 879 1009 1024 1054 1076 1179 1225 1267 1281 1320 1364 1400 1433 1447 1452 2877 2905 2910 2923 2935 2947 2993 3009", "poses_and_their_eV_above_it_on_the_structures_mesh": [["C to 2 Si", 0.0], ["C to 2 Si", 0.02], ["C to 1 Si and 1 W", 0.07], ["C to 1 Si and 1 W", 0.09]], "structure_Å": "C1 0.00 0.00 1.18; H2 -0.41 -0.85 1.76; C3 0.26 1.21 2.05; H4 0.66 2.04 1.44; H5 -0.70 1.58 2.47; C6 1.24 0.92 3.20; H7 0.82 0.13 3.85; H8 2.17 0.51 2.76; C9 1.56 2.17 4.01; H10 2.01 2.95 3.37; H11 2.27 1.95 4.82; H12 0.65 2.60 4.46; Si(s) -1.21 -0.08 -0.37; Si(s) 1.37 -0.68 0.03"}, "run_times": ["a search for a fragment's poses with the learned potential PET-MAD (96 atoms): 609 s on 16 vCPUs (Intel Xeon).", "relaxations with a learned potential, and not DFT (96 atoms): 19 s on one shared H100.", "rev-vdW-DF2 relaxation of a slab, 6 runs (84 to 96 atoms): 26 to 375 s each on 16 vCPUs (AMD EPYC, Intel Xeon).", "rev-vdW-DF2 single point on a slab, with a search for lower electronic states, 3 runs (84 to 96 atoms): 15 to 656 s each on 16 vCPUs (AMD EPYC, Intel Xeon).", "r²SCAN+rVV10 single point on a slab, with a search for lower electronic states, 2 runs (84 to 96 atoms): 90 to 201 s each on 16 vCPUs (AMD EPYC, Intel Xeon).", "optB88-vdW single point on a slab, with a search for lower electronic states, 2 runs (84 to 96 atoms): 30 to 53 s each on 16 vCPUs (AMD EPYC).", "RPBE single point on a slab, with a search for lower electronic states, 2 runs (84 to 96 atoms): 39 to 42 s each on 16 vCPUs (AMD EPYC, Intel Xeon).", "rev-vdW-DF2 force constants of an adsorbate by finite differences in the DFT code, 2 runs (96 atoms): 739 to 752 s each on 16 vCPUs (Intel Xeon)."]}